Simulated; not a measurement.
{"material": "amorphous Ga₅₃Sn₃₄Si₁₃ oxide", "family": "amorphous oxide semiconductors", "design": {"base": "Ga", "second": "Si", "second_percent": 13, "third": "Sn", "third_percent": 34, "fourth": null, "fourth_percent": 0}, "nominal_atomic_percent": {"Ga": 19.38, "O": 63.44, "Si": 4.75, "Sn": 12.43}, "method": "One cell of this glass, which learned potentials quenched from the melt and DFT then relaxed. One cell's values scatter about the glass's. Springs kept the hot anions from pairing. So fast a quench leaves more disorder than a real glass has, and the composition may really crystallise or unmix. VASP then calculated the cells in r²SCAN+rVV10 at one k-point, without spin. A cell counts as relaxed if no force is over 0.15 eV/Å. A learned potential proposes how the ions follow a strain or a field, and directions in which it slides are pinned. That can leave one cell's modulus a fifth too high. The moduli are Voigt's averages, an upper bound. Neighbours are counted within 1.32 times the cation's usual distance to its three nearest anions, and their means are over the cations. The mean bond length averages each kind of bond's median. The formation energy is from the elements' crystals and molecules, whose runs had their own cutoff and k-meshes, with no correction. The electrons' responses are plain r²SCAN's. The spectrum is of independent electrons on a finer mesh, with the empty bands raised by HSE06's shift. Tauc's line is fitted where α is 30,000 to 200,000 per cm, and no gap is given where it ends well below the cells' lowest transitions. The index is at 633 nm, from ε∞ in a finite field, with that spectrum's dispersion.", "check_against_measurements": {"summary": "Against measurements on dense films and bulk glasses of oxides and oxynitrides, this method's mean error, and its root-mean-square error in a change, were: density 1% low and 5% (45 cases); Young's modulus 18% low and 21% (29 cases); index 1% high and 3% (34 cases); dielectric constant κ 3% low and 37% (76 cases); Tauc gap 13% low and 23% (31 cases, and 1 with no value). Over amorphous materials of all sorts, they were 1% high and 2% for 50 bond lengths, and 1% high and 13% for 53 coordination numbers. No formation energy or thermal conductivity was compared.", "properties": {"density": {"bar": "met", "least_change_taken_as_resolved": "12%"}, "Young's modulus": {"bar": "missed, with an error in a change of 21% (23% among films), against a bar of 11% and 64% for predicting no change", "least_change_taken_as_resolved": "26%"}, "refractive index": {"bar": "missed, with an error in a change of 4.1% among films, against a bar of 3.5% and 19% for predicting no change", "least_change_taken_as_resolved": "7%"}, "dielectric constant κ": {"bar": "missed, with an error in a change of 37% (45% among films), against a bar of 15% and 90% for predicting no change", "least_change_taken_as_resolved": "57%"}, "mean bond length": {"bar": "missed, with an error in a change of 2.7% among films, against a bar of 2% and 22% for predicting no change", "least_change_taken_as_resolved": "4%"}, "mean coordination number": {"bar": "missed, with an error in a change of 13% (15% among films), against a bar of 10% and 69% for predicting no change", "least_change_taken_as_resolved": "17%"}}}, "atoms_in_the_cell": {"Ga": 20, "O": 64, "Si": 5, "Sn": 12}, "density_g_per_cm3": 5.242, "youngs_modulus_gpa": 99.682, "mean_coordination": 4.973, "mean_bond_length_angstrom": 1.928, "formation_energy_ev_per_atom": -2.018, "static_dielectric_constant": 11.68, "refractive_index": 1.894, "bulk_modulus_gpa": 89.462, "shear_modulus_gpa": 37.922, "electronic_dielectric_constant": 3.468, "hse06_gap_between_levels_at_gamma_ev": 3.132, "failures": [], "structure_from_the_learned_potential": {"cubic_cell_side_angstrom": 10.834, "positions_angstrom": {"Ga": [[2.306, 6.747, 5.132], [9.227, 4.981, 9.462], [2.979, 2.813, 1.325], [7.068, 6.713, 7.811], [6.311, 1.476, 2.183], [9.381, 8.094, 9.623], [0.671, 1.349, 10.267], [9.179, 5.866, 3.612], [3.209, 2.556, 6.834], [7.691, 7.877, 1.569], [0.89, 1.425, 2.789], [9.374, 10.736, 8.63], [4.377, 8.033, 7.735], [6.746, 4.641, 1.688], [5.863, 3.967, 9.039], [9.842, 10.376, 0.873], [5.407, 6.686, 10.582], [4.749, 4.207, 3.889], [4.629, 5.158, 6.539], [1.616, 3.641, 4.651]], "O": [[1.336, 7.22, 1.1], [4.91, 8.099, 3.64], [5.68, 5.472, 4.918], [8.064, 4.344, 2.982], [7.954, 1.336, 3.371], [3.928, 1.046, 5.698], [2.356, 4.511, 0.793], [8.918, 9.787, 10.172], [4.743, 4.979, 10.104], [1.013, 2.913, 9.218], [4.513, 9.71, 7.131], [3.861, 3.909, 7.922], [6.001, 8.625, 1.288], [3.774, 7.247, 0.4], [8.505, 9.552, 2.014], [5.961, 2.116, 9.195], [3.411, 9.379, 1.9], [4.266, 1.459, 1.626], [7.73, 7.032, 3.276], [3.704, 3.847, 5.426], [0.24, 0.619, 8.472], [8.399, 6.624, 9.145], [0.573, 7.336, 7.058], [1.992, 0.193, 3.845], [8.639, 1.568, 8.455], [1.716, 5.682, 8.692], [1.999, 10.216, 6.37], [9.434, 7.537, 0.73], [9.943, 4.333, 7.818], [3.573, 6.712, 6.55], [0.124, 2.876, 3.65], [3.288, 1.117, 8.042], [1.415, 2.621, 6.27], [6.207, 5.041, 7.573], [10.608, 9.907, 5.023], [6.919, 6.232, 0.75], [5.477, 2.46, 3.688], [9.645, 1.357, 0.181], [2.891, 5.697, 3.676], [3.813, 10.131, 10.062], [5.695, 7.499, 8.978], [10.506, 5.301, 10.675], [1.42, 1.828, 1.099], [10.217, 7.068, 4.75], [1.255, 5.223, 5.533], [4.883, 4.838, 2.155], [10.426, 0.174, 2.589], [0.839, 10.24, 0.147], [6.086, 7.721, 6.579], [9.286, 4.634, 5.057], [2.655, 2.71, 3.299], [9.45, 1.83, 5.831], [3.482, 2.558, 10.36], [6.868, 2.917, 1.099], [7.946, 9.234, 4.991], [10.518, 5.744, 2.413], [6.546, 0.576, 0.422], [7.75, 3.949, 9.723], [5.448, 10.606, 3.109], [1.954, 8.388, 4.473], [0.345, 7.85, 9.582], [9.163, 9.129, 7.808], [8.519, 6.725, 6.566], [2.702, 8.147, 8.805]], "Si": [[3.422, 10.809, 6.903], [4.94, 9.159, 2.39], [1.449, 9.835, 4.897], [1.372, 7.236, 8.517], [10.662, 6.439, 0.984]], "Sn": [[9.511, 8.442, 6.018], [10.324, 5.677, 6.37], [2.461, 8.968, 0.12], [8.902, 10.436, 3.744], [6.38, 7.383, 4.705], [8.981, 2.895, 4.19], [3.003, 6.099, 1.792], [3.948, 1.074, 3.698], [2.651, 4.212, 9.568], [10.568, 2.36, 7.483], [4.701, 0.974, 10.317], [7.789, 1.978, 10.294]]}}, "structure_relaxed_by_dft": {"cubic_cell_side_angstrom": 10.806, "positions_angstrom": {"Ga": [[2.279, 6.736, 5.122], [9.214, 4.956, 9.454], [2.982, 2.82, 1.325], [7.058, 6.704, 7.8], [6.298, 1.442, 2.17], [9.379, 8.075, 9.611], [0.679, 1.343, 10.235], [9.161, 5.842, 3.603], [3.187, 2.553, 6.821], [7.679, 7.859, 1.561], [0.892, 1.438, 2.786], [9.331, 10.702, 8.604], [4.386, 8.029, 7.712], [6.721, 4.623, 1.671], [5.832, 3.958, 9.017], [9.808, 10.364, 0.883], [5.4, 6.701, 10.568], [4.751, 4.176, 3.882], [4.609, 5.153, 6.526], [1.633, 3.662, 4.63]], "O": [[1.336, 7.216, 1.129], [4.876, 8.037, 3.6], [5.671, 5.454, 4.902], [8.037, 4.321, 2.971], [7.931, 1.33, 3.353], [3.915, 1.052, 5.684], [2.339, 4.52, 0.794], [8.876, 9.764, 10.157], [4.721, 4.99, 10.082], [1.017, 2.909, 9.182], [4.544, 9.713, 7.121], [3.856, 3.907, 7.908], [5.973, 8.589, 1.256], [3.754, 7.242, 0.404], [8.466, 9.536, 2.026], [5.941, 2.101, 9.152], [3.384, 9.377, 1.892], [4.259, 1.434, 1.619], [7.709, 7.005, 3.267], [3.672, 3.84, 5.408], [0.235, 0.6, 8.437], [8.398, 6.603, 9.126], [0.558, 7.345, 7.034], [1.988, 0.199, 3.844], [8.61, 1.574, 8.423], [1.705, 5.672, 8.633], [2.014, 10.168, 6.364], [9.428, 7.514, 0.744], [9.916, 4.306, 7.806], [3.557, 6.712, 6.525], [0.122, 2.898, 3.635], [3.276, 1.115, 8.043], [1.396, 2.609, 6.242], [6.202, 5.03, 7.551], [10.585, 9.889, 5.032], [6.918, 6.214, 0.745], [5.468, 2.434, 3.688], [9.614, 1.372, 0.178], [2.846, 5.654, 3.675], [3.785, 10.096, 10.026], [5.705, 7.509, 8.964], [10.516, 5.289, 10.643], [1.417, 1.839, 1.092], [10.195, 7.049, 4.728], [1.244, 5.215, 5.555], [4.854, 4.825, 2.144], [10.398, 0.18, 2.599], [0.826, 10.225, 0.151], [6.064, 7.702, 6.555], [9.248, 4.611, 5.065], [2.66, 2.702, 3.286], [9.428, 1.796, 5.796], [3.481, 2.565, 10.332], [6.83, 2.895, 1.089], [7.919, 9.198, 4.981], [10.514, 5.695, 2.417], [6.526, 0.546, 0.398], [7.724, 3.941, 9.717], [5.444, 10.55, 3.109], [1.947, 8.37, 4.436], [0.382, 7.863, 9.567], [9.124, 9.089, 7.792], [8.494, 6.703, 6.543], [2.723, 8.124, 8.77]], "Si": [[3.427, 10.788, 6.895], [4.913, 9.124, 2.366], [1.448, 9.813, 4.887], [1.383, 7.235, 8.476], [10.654, 6.413, 0.998]], "Sn": [[9.496, 8.415, 6.005], [10.286, 5.658, 6.37], [2.43, 8.942, 0.118], [8.878, 10.415, 3.754], [6.362, 7.363, 4.684], [8.957, 2.886, 4.175], [3.005, 6.092, 1.801], [3.939, 1.053, 3.684], [2.635, 4.218, 9.548], [10.541, 2.341, 7.454], [4.678, 0.966, 10.272], [7.759, 1.969, 10.263]]}}, "run_times": ["melt and quench on the learned potential PET-MAD-S 1.6 (with VASP's single points, to correct its pressure), 6 runs (101 to 104 atoms): 2,836 to 6,854 s each on 16 vCPUs (AMD EPYC, Intel Xeon).", "r²SCAN+rVV10 relaxation in VASP, 6 runs (101 to 104 atoms): 757 to 2,087 s each on 16 vCPUs (AMD EPYC, Intel Xeon).", "r²SCAN response to a field in VASP, 4 runs (101 to 104 atoms): 1,706 to 2,991 s each on 16 vCPUs (AMD EPYC).", "r²SCAN+rVV10 force constants in VASP, 4 runs (101 to 104 atoms): 1,046 to 2,015 s each on 16 vCPUs (AMD EPYC, Intel Xeon).", "r²SCAN+rVV10 elastic constants in VASP, 6 runs (101 to 104 atoms): 1,858 to 4,086 s each on 16 vCPUs (AMD EPYC, Intel Xeon).", "HSE06 levels in VASP, 4 runs (101 to 104 atoms): 159 to 361 s each on 16 vCPUs (AMD EPYC, Intel Xeon).", "r²SCAN optical spectrum in VASP, 4 runs (101 to 104 atoms): 1,200 to 2,372 s each on 16 vCPUs (AMD EPYC, Intel Xeon)."]}